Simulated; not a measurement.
{"formula": "InCr2Se4", "space_group": "Fd-3m", "property": "band gap", "method": {"name": "HSE06, without phonons or spin–orbit coupling", "program": "dft", "known_error": "In our tests HSE06 left no gap in two magnets that are measured to have one of about 1 eV or more."}, "notes": ["The calculation keeps the crystal's symmetry, so it could miss a gap that needs orbitals or charges to order, or atoms to pair.", "The remaining notes are on the crystal's structure and ground state.", "Without a U, r²SCAN can turn an insulating sulfide or selenide with moments into a metal, as r²SCAN did GaV₄S₈ in our tests, though most such metals had no gap in HSE06 either.", "r²SCAN can give a metal moments that are too large, or that the real one lacks, and can choose the wrong order."], "structure": {"origin_choice": 2, "cell": {"a": 10.925}, "sites": [["In", "8a", 0.125, 0.125, 0.125], ["Cr", "16d", 0.5, 0.5, 0.5], ["Se", "32e", 0.2641, 0.2641, 0.2641]], "relaxed_in": "r²SCAN", "starting_structure": "a calculated one from the Open Quantum Materials Database"}, "values": {"band_gap_eV": 0.0}, "ground_state": {"method": "r²SCAN", "program": "dft", "energy_above_hull_meV_per_atom": 12, "band_gap_eV": 0.0, "magnetic_order": "ferromagnetic"}, "notes_on_the_results": {"notes": ["Neither spin has a gap at the Fermi level in HSE06."]}, "run_times": {"this_property": ["HSE06 single point with band energies (14 atoms, 4×4×4 k-mesh, bands at 1 k-point, spin-polarised): 62 s on 16 vCPUs (AMD EPYC).", "HSE06 single point with band energies (14 atoms, 4×4×4 k-mesh, bands at 1 k-point, spin-polarised): 47 s on 32 vCPUs (AMD EPYC).", "PBEsol+U single point, 6 runs (14 atoms, 2×2×2 k-mesh, spin-polarised): 6 to 15 s each on 4 vCPUs (AMD EPYC), summing to 63 s.", "PBEsol+U search for the lowest filling of the orbitals (14 atoms, 2×2×2 k-mesh, spin-polarised, light settings): 2.8 min on 4 vCPUs (AMD EPYC).", "Together these used 57 vCPU-minutes."]}}